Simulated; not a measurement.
{"material": "amorphous SiO₂/largely crystalline HfO₂ with an oxide layer of 50% Ge and 50% Sr", "family": "dipole layers between amorphous silica and largely crystalline hafnia", "design": {"dopant": "Ge", "codopant": "Sr", "share": 50}, "added_cations_1e14_per_cm2": {"Ge": 3.63, "Sr": 3.63}, "method": "Learned potentials made this structure. NEP89 quenched the two films, and PET-MAD relaxed them, and then, with every mass set to 25 u, melted the middle of the stack at 5000 K, held it at 3200 K for 4.5 ps, cooled it to 1400 K in 9 ps and then to 100 K, and relaxed it. r²SCAN at 500 eV (PAW, Γ point, dipole correction) then relaxed it for up to 12 steps, towards 0.12 eV/Å. Atoms tagged 0 stayed where the potentials put them, and those tagged 2 moved as one body. The undoped stacks' and crystalline oxides' values were calculated beforehand in the DFT code, with the same PAW files. A threshold shift is the vacuum step of a blank, which is the same stack with a layer of HfO₂, less this stack's.", "check_against_measurements": "This method missed its check: for six elements, differences between mean shifts were 0.32 V off, where 0.25 was allowed and predicting no change gives 0.44. That supports a large change's direction, and not its size. The other quantities are unchecked. No measured shift was compared for Ge. Measured with Sr alone, in other stacks: the most negative of five caps of unknown dose (Kirsch et al., Applied Physics Letters, 2008), whose shifts were 0.25 to 0.6 V in size (Sivasubramani et al., VLSI Symposium 2007).", "limits": "There is no silicon channel, gate metal or fixed charge, and the layer was put at the interface by hand. The potentials have no explicit long-range electrostatics. PET-MAD's energies favour large dipoles more than r²SCAN's do, so it probably exaggerates differences between layers. The slab's free faces can set its gap. The melt's height is fixed by an assumed volume for each oxide, which the added thickness mostly repeats.", "note": "This is one small glass. Its step scatters from glass to glass by 0.6 to 1.2 V, depending on the layer, so only the mean of many is a prediction. A state's shares are as the DFT code divides it among the atoms, and another division would give other shares.", "zero_of_the_shifts": "The blank only adds HfO₂ to HfO₂, which should shift nothing, yet its vacuum step lies 0.26 ± 0.05 V from that of the stack with no layer, for an unknown cause. So the zero of these shifts is unsure by about that much, and those from the blank were mostly more negative than the measured ones.", "threshold_shift_of_all_cells_V": {"mean": -0.64, "standard_error": 0.074, "cells": 128, "mean_from_the_stack_with_no_layer": -0.375}, "r2SCAN": {"vacuum_step_hafnia_less_silica_eV": 0.055, "slab_gap_eV": 4.097, "highest_filled_state_shares": {"O": 0.96, "Si": 0.0, "Hf": 0.03, "Sr": 0.0, "Ge": 0.01}, "lowest_empty_state_shares": {"O": 0.72, "Si": 0.21, "Hf": 0.01, "Sr": 0.04, "Ge": 0.02}, "threshold_shift_V": -1.006, "largest_force_left_eV_per_angstrom": 0.062, "dopants": {"Ge": {"effective_coordination_number": 3.96, "oxygen_bond_angstrom": 1.772, "share_of_its_oxygens_on_Si": 0.07, "share_of_its_oxygens_on_Hf": 0.8}, "Sr": {"effective_coordination_number": 4.9, "oxygen_bond_angstrom": 2.527, "share_of_its_oxygens_on_Si": 0.42, "share_of_its_oxygens_on_Hf": 0.47}}, "Si_O_Si_bridges": 46, "oxygens_on_one_Si": 4, "O_O_bonds": 0}, "structure_from_the_learned_potentials": {"cell_angstrom": [10.5, 10.5, 29.0], "elements": "O O O O Si O O Si O O O Si O O Si O O Si O O O O O O O O O O Si O Si O Si O O Si O Si O O O O Si O Si O O Si O O Si Si Si O O Si O O O O O Si Si O Si Si O Si Si Si O O O O O O O O O O Hf Hf Hf Hf Hf O Hf O O Hf Hf O O O O O O O O Hf O O O Hf Hf O Hf O O Hf Hf O Hf O O Hf O O O O O O Hf O O Hf Hf Hf O O Hf Hf Hf O Hf O O O O O O O O O O O Sr O O O O Ge Ge Sr O Ge Sr Sr O O Ge O O O", "tags": "01000010101100001000110010110110011101110110101010101000111111100011011021212121222121112212122222112212122111122221211112211211211122221111122111111111111111111111", "positions_angstrom": [[1.927, 1.31, 7.651], [6.539, 8.965, 11.529], [3.949, 4.829, 5.879], [0.362, 1.265, 5.53], [1.901, 1.433, 6.018], [4.692, 8.739, 5.395], [5.828, 6.483, 11.758], [2.369, 4.428, 6.009], [10.344, 0.215, 14.404], [0.579, 6.617, 7.453], [1.032, 6.381, 11.8], [4.883, 5.176, 11.503], [9.398, 4.539, 7.23], [5.057, 4.369, 8.08], [8.849, 8.543, 6.075], [2.846, 0.21, 5.503], [0.574, 9.564, 12.09], [0.757, 1.27, 8.767], [10.086, 7.746, 5.354], [2.122, 8.178, 5.874], [10.302, 1.55, 12.058], [8.878, 5.703, 11.574], [7.41, 8.107, 5.442], [7.438, 3.297, 8.456], [5.14, 2.254, 9.419], [5.612, 6.641, 6.689], [5.109, 7.887, 9.541], [2.312, 8.26, 10.675], [5.364, 5.053, 6.649], [0.174, 3.977, 11.821], [3.833, 2.579, 12.921], [6.166, 9.104, 7.513], [8.04, 3.655, 6.979], [2.307, 2.565, 12.327], [0.092, 5.171, 9.547], [8.782, 8.317, 9.254], [9.86, 1.13, 7.962], [10.08, 0.135, 12.861], [4.54, 1.474, 11.93], [0.977, 2.417, 9.888], [2.357, 2.89, 5.456], [8.353, 9.807, 9.818], [6.271, 7.609, 10.66], [6.804, 4.389, 6.168], [0.911, 2.605, 11.511], [1.598, 4.3, 7.465], [3.122, 7.445, 13.136], [5.981, 8.136, 6.206], [6.892, 1.091, 11.034], [1.528, 5.65, 5.255], [5.32, 1.155, 10.561], [9.491, 1.085, 6.375], [5.964, 3.581, 9.107], [8.904, 10.156, 5.924], [3.611, 9.394, 7.701], [0.962, 7.053, 5.936], [4.572, 4.062, 12.695], [10.233, 8.098, 9.952], [7.619, 7.317, 9.784], [0.992, 10.373, 9.598], [5.972, 4.352, 10.539], [7.612, 10.131, 11.224], [2.541, 6.982, 11.733], [8.875, 8.168, 7.649], [4.966, 9.235, 8.592], [0.256, 5.11, 7.968], [3.468, 5.772, 11.013], [10.367, 5.47, 11.156], [3.306, 9.262, 6.102], [0.914, 9.064, 10.542], [4.927, 10.352, 9.741], [8.444, 2.309, 6.155], [2.543, 6.602, 23.683], [0.795, 3.133, 18.111], [2.539, 1.353, 23.686], [9.319, 4.697, 16.377], [6.041, 9.042, 23.742], [8.017, 0.118, 18.043], [4.288, 1.392, 21.732], [6.216, 8.047, 19.372], [9.542, 5.231, 22.212], [4.292, 2.645, 23.316], [0.792, 7.894, 23.314], [9.475, 4.2, 18.416], [7.79, 7.895, 23.313], [9.739, 7.708, 15.483], [0.891, 6.932, 19.712], [9.533, 0.252, 20.123], [7.79, 1.395, 21.731], [0.792, 2.644, 23.314], [0.829, 1.668, 19.6], [2.542, 9.043, 23.745], [2.93, 0.268, 16.39], [0.793, 4.116, 21.926], [0.787, 1.394, 21.73], [2.542, 3.794, 23.743], [9.54, 6.599, 23.684], [7.789, 6.644, 21.729], [7.258, 6.391, 15.295], [2.571, 9.653, 18.263], [6.04, 6.601, 23.684], [9.542, 3.79, 23.737], [9.533, 2.715, 19.867], [2.544, 10.481, 22.217], [0.812, 6.778, 16.399], [6.041, 1.352, 23.686], [6.041, 5.231, 22.213], [3.878, 3.005, 17.243], [9.543, 5.474, 20.094], [7.85, 6.851, 19.635], [6.02, 4.232, 18.296], [7.791, 9.368, 21.926], [6.041, 10.481, 22.216], [9.542, 9.039, 23.737], [6.042, 3.793, 23.74], [9.661, 9.442, 18.572], [4.289, 6.642, 21.727], [4.255, 0.455, 18.653], [0.796, 8.234, 18.0], [7.769, 2.884, 18.057], [0.616, 5.684, 18.151], [4.291, 4.116, 21.926], [4.291, 7.893, 23.314], [6.926, 9.046, 16.149], [2.48, 5.474, 19.965], [7.792, 2.645, 23.314], [5.944, 9.784, 18.059], [7.806, 1.525, 19.599], [4.291, 9.366, 21.927], [2.757, 2.717, 19.699], [2.454, 4.337, 18.063], [4.405, 6.99, 19.513], [9.543, 10.481, 22.214], [0.795, 9.367, 21.927], [2.542, 5.23, 22.214], [7.791, 4.117, 21.925], [7.864, 3.404, 14.39], [5.691, 0.873, 16.511], [7.684, 5.387, 18.296], [9.606, 8.062, 20.039], [8.51, 7.811, 17.839], [9.542, 1.349, 23.686], [0.79, 6.642, 21.729], [2.185, 5.221, 16.256], [6.155, 4.303, 16.305], [0.692, 0.262, 18.121], [2.143, 9.57, 14.337], [6.308, 0.135, 20.025], [3.915, 2.065, 14.441], [8.526, 10.272, 12.534], [4.345, 5.552, 18.078], [7.739, 4.667, 15.588], [4.103, 1.572, 16.234], [8.143, 3.562, 12.097], [2.638, 8.048, 19.716], [8.086, 7.743, 16.084], [4.214, 6.414, 15.532], [8.011, 1.189, 15.738], [5.988, 5.542, 20.1], [2.311, 0.17, 20.101], [4.206, 1.74, 19.867], [2.286, 7.893, 15.909], [4.315, 8.51, 17.855], [5.702, 2.674, 19.648]]}, "structure_after_r2SCAN": {"cell_angstrom": [10.5, 10.5, 29.0], "elements": "O O O O Si O O Si O O O Si O O Si O O Si O O O O O O O O O O Si O Si O Si O O Si O Si O O O O Si O Si O O Si O O Si Si Si O O Si O O O O O Si Si O Si Si O Si Si Si O O O O O O O O O O Hf Hf Hf Hf Hf O Hf O O Hf Hf O O O O O O O O Hf O O O Hf Hf O Hf O O Hf Hf O Hf O O Hf O O O O O O Hf O O Hf Hf Hf O O Hf Hf Hf O Hf O O O O O O O O O O O Sr O O O O Ge Ge Sr O Ge Sr Sr O O Ge O O O", "tags": "01000010101100001000110010110110011101110110101010101000111111100011011021212121222121112212122222112212122111122221211112211211211122221111122111111111111111111111", "positions_angstrom": [[1.927, 1.31, 7.651], [6.518, 8.856, 11.518], [3.949, 4.829, 5.879], [0.362, 1.265, 5.53], [1.901, 1.433, 6.018], [4.692, 8.739, 5.395], [5.804, 6.347, 11.626], [2.369, 4.428, 6.009], [10.425, 0.138, 14.259], [0.579, 6.617, 7.453], [1.074, 6.342, 11.764], [4.797, 5.092, 11.409], [9.398, 4.539, 7.23], [5.057, 4.369, 8.08], [8.849, 8.543, 6.075], [2.846, 0.21, 5.503], [0.577, 9.506, 11.954], [0.757, 1.27, 8.767], [10.086, 7.746, 5.354], [2.122, 8.178, 5.874], [10.238, 1.482, 11.912], [8.881, 5.71, 11.519], [7.41, 8.107, 5.442], [7.438, 3.297, 8.456], [5.254, 2.057, 9.14], [5.612, 6.641, 6.689], [5.092, 7.845, 9.484], [2.274, 8.17, 10.455], [5.364, 5.053, 6.649], [0.149, 3.954, 11.797], [3.776, 2.57, 12.821], [6.166, 9.104, 7.513], [8.04, 3.655, 6.979], [2.217, 2.49, 12.348], [0.104, 5.145, 9.54], [8.74, 8.268, 9.244], [9.86, 1.13, 7.962], [10.09, 0.069, 12.739], [4.449, 1.623, 11.675], [0.989, 2.418, 9.867], [2.357, 2.89, 5.456], [8.295, 9.747, 9.803], [6.238, 7.532, 10.605], [6.804, 4.389, 6.168], [0.864, 2.574, 11.493], [1.598, 4.3, 7.465], [3.298, 7.408, 12.824], [5.981, 8.136, 6.206], [6.844, 1.007, 11.019], [1.528, 5.65, 5.255], [5.313, 1.129, 10.449], [9.491, 1.085, 6.375], [5.934, 3.488, 9.04], [8.904, 10.156, 5.924], [3.611, 9.394, 7.701], [0.962, 7.053, 5.936], [4.407, 4.098, 12.658], [10.195, 8.038, 9.902], [7.583, 7.243, 9.722], [0.975, 10.337, 9.518], [5.837, 4.124, 10.526], [7.563, 10.046, 11.219], [2.576, 6.918, 11.513], [8.875, 8.168, 7.649], [4.966, 9.235, 8.592], [0.256, 5.11, 7.968], [3.437, 5.676, 10.766], [10.373, 5.457, 11.149], [3.306, 9.262, 6.102], [0.896, 9.007, 10.418], [4.851, 10.26, 9.805], [8.444, 2.309, 6.155], [2.672, 6.219, 23.159], [0.962, 2.797, 17.603], [2.668, 0.97, 23.162], [9.448, 4.33, 15.848], [6.17, 8.659, 23.217], [8.135, -0.261, 17.526], [4.417, 1.009, 21.207], [6.354, 7.673, 18.868], [9.671, 4.848, 21.687], [4.42, 2.262, 22.791], [0.921, 7.511, 22.789], [9.616, 3.834, 17.888], [7.919, 7.512, 22.789], [9.876, 7.437, 14.963], [0.99, 6.566, 19.203], [9.657, -0.112, 19.604], [7.919, 1.012, 21.206], [0.92, 2.261, 22.79], [0.966, 1.302, 19.08], [2.671, 8.66, 23.221], [3.054, 0.004, 15.996], [0.922, 3.733, 21.401], [0.916, 1.01, 21.205], [2.671, 3.41, 23.219], [9.669, 6.216, 23.159], [7.917, 6.261, 21.204], [7.434, 6.06, 14.728], [2.674, 9.265, 17.761], [6.168, 6.218, 23.159], [9.67, 3.407, 23.212], [9.664, 2.348, 19.324], [2.673, 10.098, 21.692], [0.943, 6.486, 15.901], [6.17, 0.969, 23.162], [6.17, 4.848, 21.688], [4.115, 2.706, 16.927], [9.686, 5.106, 19.563], [7.988, 6.476, 19.114], [6.128, 3.87, 17.807], [7.92, 8.984, 21.401], [6.17, 10.098, 21.692], [9.671, 8.656, 23.212], [6.171, 3.41, 23.216], [9.774, 9.088, 18.062], [4.418, 6.259, 21.202], [4.382, 0.086, 18.174], [0.897, 7.878, 17.534], [7.892, 2.511, 17.521], [0.724, 5.342, 17.613], [4.42, 3.732, 21.402], [4.42, 7.51, 22.789], [6.957, 8.619, 15.665], [2.585, 5.094, 19.442], [7.921, 2.262, 22.79], [6.076, 9.408, 17.573], [7.938, 1.155, 19.084], [4.42, 8.982, 21.402], [2.876, 2.335, 19.234], [2.585, 4.035, 17.58], [4.55, 6.642, 19.03], [9.672, 10.098, 21.69], [0.924, 8.984, 21.403], [2.671, 4.847, 21.689], [7.92, 3.734, 21.4], [7.907, 3.072, 13.929], [5.831, 0.522, 16.066], [7.82, 5.011, 17.777], [9.711, 7.7, 19.53], [8.648, 7.434, 17.306], [9.67, 0.966, 23.162], [0.919, 6.259, 21.205], [2.38, 4.987, 15.778], [6.259, 4.019, 15.82], [0.799, -0.096, 17.595], [2.211, 9.425, 14.025], [6.448, -0.24, 19.51], [4.001, 1.897, 14.232], [8.52, 10.189, 12.495], [4.49, 5.238, 17.589], [7.844, 4.352, 15.117], [4.262, 1.265, 15.93], [8.138, 3.48, 11.732], [2.769, 7.655, 19.191], [8.213, 7.412, 15.559], [4.433, 6.357, 15.241], [8.114, 0.976, 15.332], [6.123, 5.164, 19.58], [2.406, -0.229, 19.573], [4.346, 1.388, 19.367], [2.377, 7.708, 15.531], [4.454, 8.139, 17.332], [5.858, 2.297, 19.16]]}, "run_times": ["melt and quench of 2 cells with the learned potential PET-MAD, 64 runs (164 atoms): 3,518 to 6,139 s each on 4 vCPUs (AMD EPYC).", "r²SCAN relaxation, 128 runs (164 atoms): 112 to 991 s each on 16 vCPUs (AMD EPYC, Intel Xeon).", "HSE06 single point, 4 runs (164 atoms): 433 to 729 s each on 16 vCPUs (AMD EPYC, Intel Xeon)."]}